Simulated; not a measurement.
{"formula": "LaS", "space_group": "Fm-3m", "property": "the optical frequencies, with the atoms that move in each", "method": {"name": "lattice dynamics at Γ, starting from the crystal as relaxed in vdW-DF3-opt2", "program": "VASP 6.6.1", "run_in": "vdW-DF3-opt2", "as_run": ["VASP calculated the vibrations at Γ from displacements in vdW-DF3-opt2, for the relaxed crystal."], "in_general": "The harmonic frequencies at the zone centre of the primitive cell are calculated in the ground state's own method and magnetic order, for a metal or an insulator. They leave out the longitudinal shift, anharmonicity and the rest of the zone, so they can't show that a crystal is stable. Against 15 or more crystals' measurements, r²SCAN's and HSE06's highest frequency was typically 2 or 3% off, more if soft. Our DFT code gives the force constants, or VASP the forces on displaced atoms, from which our own scripts take them. The scripts impose the crystal's symmetry and the acoustic sum rule, and find the modes."}, "notes": ["VASP calculated the vibrations at Γ from displacements in vdW-DF3-opt2, for the relaxed crystal."], "values": {"lowest_optical_vibration_at_Γ_in_cm⁻¹": 266, "highest_vibration_at_Γ_without_the_longitudinal_shift_in_cm⁻¹": 266}, "structure": {"cell": {"a": 5.841}, "sites": [["La", "4a", 0, 0, 0], ["S", "4b", 0.5, 0.5, 0.5]], "relaxed_in": "vdW-DF3-opt2", "starting_structure": "a measured one from the Crystallography Open Database"}, "notes_on_the_results": {"notes": ["Optical vibrations at Γ in cm⁻¹: 266 (×3). Its kinetic energy is 81% S and 19% La.", "Each element's frequency in cm⁻¹, if one of its atoms moved in every primitive cell, all in step, with the other atoms held, as a root mean square over sites and directions: La 115 and S 240. The root mean square of all the frequencies at Γ, with the three acoustic ones as zero, is 188 cm⁻¹."]}, "run_times": {"this_calculation": ["VASP, vdW-DF3-opt2 forces in one displaced cell for Γ phonons, 2 runs (2 atoms, 16×16×16 k-mesh): 74 to 94 s each on 16 vCPUs."]}}